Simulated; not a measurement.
{"formula": "Y3IrO7", "space_group": "Cmcm", "property": "magnetic ordering temperature, exchange couplings and magnons", "method": {"name": "r²SCAN linear response, with a classical Monte Carlo", "program": "The DFT code and UppASD 6.0.2"}, "notes": ["The spins are turned slightly, with all the electrons free to relax, and the energy is mapped on E = −Σ J e·e over pairs of unit vectors, so a positive J favours parallel spins.", "The magnons are from linear spin-wave theory without anisotropy.", "The Curie–Weiss temperature is much rougher than an ordering temperature, and can have the wrong sign where couplings compete.", "A coupling's neighbours are the number of such pairs that an atom of its first site has, on average.", "With the same couplings, quantum spins S would have mean-field and Curie–Weiss temperatures (S + 1)/S times as large as these classical ones.", "An element's sites are numbered as they come in the structure.", "The values leave out spin–orbit coupling.", "The remaining notes are on the crystal's structure and ground state.", "The magnetic orders were compared without spin–orbit coupling, which is strong on Ir, and can change which is lowest.", "r²SCAN can choose the wrong magnetic order, or give one to a crystal that really has none."], "caution": "Some of these results are doubtful; see the notes after them.", "values": {"neel_temperature_K": null, "mean_field_temperature_K": 90, "curie_weiss_temperature_K": -98, "model_keeps_the_order": true, "magnon_bandwidth_meV": 28, "fastest_magnon_speed_km_per_s": 13, "slowest_magnon_speed_km_per_s": 6.8, "mean_spins_with_what_they_induce_μB": {"Ir": 1.92}, "chief_couplings": [{"pair": "Ir–Ir", "distance_Å": 3.68, "neighbours": 2, "spins": "opposed", "J_meV": -9.6}, {"pair": "Ir–Ir", "distance_Å": 6.4, "neighbours": 2, "spins": "parallel", "J_meV": 0.6}, {"pair": "Ir–Ir", "distance_Å": 6.4, "neighbours": 2, "spins": "opposed", "J_meV": -0.1}, {"pair": "Ir–Ir", "distance_Å": 7.38, "neighbours": 4, "spins": "opposed", "J_meV": -0.23}, {"pair": "Ir–Ir", "distance_Å": 7.38, "neighbours": 4, "spins": "parallel", "J_meV": 0.1}, {"pair": "Ir–Ir", "distance_Å": 7.41, "neighbours": 2, "spins": "opposed", "J_meV": -2.7}, {"pair": "Ir–Ir", "distance_Å": 8.28, "neighbours": 4, "spins": "parallel", "J_meV": -0.32}]}, "structure": {"cell": {"a": 7.414, "b": 10.44, "c": 7.356}, "sites": [["Y", "4a", 0, 0, 0], ["Y", "8g", 0.2339, 0.2663, 0.25], ["Ir", "4b", 0, 0.5, 0], ["O", "4c", 0, 0.1365, 0.25], ["O", "4c", 0, 0.4286, 0.25], ["O", "4c", 0, 0.8685, 0.25], ["O", "16h", 0.1974, 0.3771, 0.5275]], "relaxed_in": "r²SCAN", "starting_structure": "a calculated one from the Alexandria database"}, "ground_state": {"method": "r²SCAN", "program": "dft", "energy_above_hull_meV_per_atom": 0, "magnetic_order": "antiferromagnetic"}, "notes_on_the_results": {"notes": ["In this calculation it is an insulator. The moment on O4 (0.17 μB) counts as induced, and not as a spin. Induced moments are by Hirshfeld's partitioning.", "All of one atom's couplings add up to: Ir +26.0 meV. In such a sum each counts as positive where it favours this order. The model fades them out between 7 and 14 Å, and each sum is of the faded ones, though the chief couplings are given whole. Pairs that the crystal's symmetry relates have different couplings in this order, which no Heisenberg model on a rigid lattice would give. One cause may be that the order strains the cell, so that the pairs' lengths differ from those listed by up to 0.04 Å. The couplings are therefore averaged for all but the magnons, and then add up to: Ir +23.3 meV. In the model, parallel spins lie 24 meV per spin above this order, with the structure held.", "This order isn't quite stable in the model, but cooling it in UppASD finds nothing that is lower by a thousandth of its energy.", "In a classical Monte Carlo (UppASD) it orders at 34 K, against 90 K in mean field. In two directions or three the order has next to no stiffness against a slow twist, since its couplings are weak there, or cancel. The Monte Carlo's figure then rests on what little holds the order together, and on the shape of the sample that was simulated, so it isn't given as a value. Whether and where the real crystal orders would also depend on quantum fluctuations and on the anisotropy, which is left out.", "The response is on a k-mesh of 60 points, with a smearing of 0.05 eV.", "The remaining notes are on the crystal's structure and ground state.", "The crystal's relaxation began in space group C222_1 with 22 atoms in the primitive cell, and ended within 0.03 Å of the higher symmetry of space group Cmcm.", "Learned potentials relaxed some other structures of this formula and put them higher, and DFT didn't calculate them, so one may still be lower.", "In its magnetic order, a distortion strains the crystal by up to 0.6% and shifts atoms by up to 0.04 Å, which is averaged out in the structure that is given.", "Without a U, the gap in r²SCAN of a compound with moments on an open d shell can be several times too narrow.", "By the formula's charges, its Ir has four 5d electrons, and in an octahedron spin–orbit coupling usually leaves such an ion with no moment (J = 0). So the real crystal may well have no moments on Ir, and no order of them. In our tests K₂OsBr₆ and Ba₂YIrO₆ kept their moments even with the coupling, though both are really non-magnetic (Warzanowski et al., doi:10.1103/PhysRevB.108.125120, 2023; and Hammerath et al., arXiv:1707.06027, 2017)."]}, "run_times": {"this_property": ["r²SCAN single point (44 atoms, 30 k-points, spin-polarised, light settings): 20 s on 16 vCPUs (AMD EPYC).", "r²SCAN single point with exchange couplings (44 atoms, 60 k-points, spin-polarised): 3.5 min on 16 vCPUs (AMD EPYC).", "UppASD, classical Heisenberg Monte Carlo temperature scan with the model's ground state and spin waves (4 spins and 164 couplings per cell, supercells of some thousands of spins): 2.4 min on 2 vCPUs (AMD EPYC).", "Together these used 66 vCPU-minutes."]}}